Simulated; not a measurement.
{"subject": "Segregation of F as an interstitial to the (112)[1-10] symmetric tilt boundary of WSi2 (C11b)", "series": ["Guests as interstitials at the (112)[1-10] symmetric tilt boundary of WSi2 (C11b), in which the guest changes", "F as an interstitial at the grain boundaries of WSi2 (C11b), in which the boundary changes"], "method": "Plane-wave PAW r²SCAN, at a cutoff of 570 eV, with no spin–orbit coupling, zero-point energy or entropy. The periodic cell has 168 sites and one guest for every 0.82 nm² of the boundary, 9.1 Å from its images. Its size is fixed, and its second boundary, whose atoms are held, is 14.1 Å away. The learned potential PET-MAD proposed forms at the boundary from 57 starts. r²SCAN relaxed 9 of those forms, mostly the likeliest to be lowest. The perfect crystal, in a cell of 81 sites, was searched likewise. The potential also started the guest on the host's sites, with that atom pushed into a hole or onto the face, and in further holes. Forms that DFT found lower from those are included. Throughout, the perfect crystal included, the guest is an added atom. It may prefer another sort of site, which isn't compared here. A guest beside a vacancy wasn't tried, and a large one may lie lower there. Relaxations ran to 0.015 eV/Å, looser than the program's default, on 5 k-points with a Gaussian smearing of 0.25 eV. Each energy is a single point on 24 k-points, at a smearing of 0.15 eV, with a search for lower electronic states, extrapolated to no smearing. In those the program solves a few k-points and interpolates to the rest, which isn't its default, and the search's trials take a coarser mesh. The other cells' meshes are about as dense. The other methods are such single points on r²SCAN's lowest structures, scaled to their own volume of WSi2: PBEsol (510 eV, lengths × 0.9988) and RPBE (510 eV, lengths × 1.011). Neighbours are an element's atoms up to 1.25 times as far as its nearest. A Bader charge is left out where the program warned that the basins are ill-defined. A segregation energy is a form's energy less that of the guest's lowest form in the perfect crystal, so a negative one means that the boundary binds it. The perfect crystal's two low forms were also relaxed in r²SCAN in a cell of 432 sites, where that method puts the other one lower. That changes its lowest energy by -0.14 eV in r²SCAN, +0.03 eV in PBEsol and +0.03 eV in RPBE, and the segregation energies count from there. Whether the guest would dissolve or precipitate isn't tested.", "known_errors": "In our tests on 6 cases in conducting compounds, twice the area moved the lowest segregation energy by 0.03 eV on average (3% of the mean size, and at most 0.05 eV), and the change in the work of separation by 0.02 eV on average (2% of the mean size, and at most 0.03 eV). Harder searches on other potentials found a form over 0.05 eV lower, in the bulk or at the boundary, in 1 of 20 random cases, and on the faces in 1 of 20. The wider cells were of NiAl, RuAl and TiN, the searches were in those, ZrN and TaN, and neither had a silicide or an antisite. An added guest in a conducting compound has many forms. In MoSi2 and WSi2 a defect's energy can converge slowly with the cell's size. So a weak binding's sign may differ at a lower coverage. ", "lab_check": "Too few measurements could be compared to pass or fail our segregation energies in conducting compounds. Against the only one, a loosely measured free energy in NiAl, r²SCAN bound the guest too strongly, by 438% of the measured size.", "clean_boundary": {"method": "r²SCAN", "crystal": "C11b", "disorientation_deg": 60.27, "energy_J_m2": 1.663, "excess_volume_A": 0.39, "work_of_separation_J_m2": 3.43, "roomiest_hole_radius_A": 2.3, "roomiest_hole_radius_in_the_bulk_A": 1.74, "repeat_in_coincidence_cells": 1, "found_by": "A search of 8,055 trials on interatomic potentials, ranked by the learned PET-MAD, varied the grains' slide, the boundary's number of atoms and its repeat, at the crystal's composition. r²SCAN relaxed the lowest candidates, and this is the lowest of those that ended soundly, or the simplest that ties with it. Another form lies within 3% of its energy."}, "in_the_perfect_crystal": [{"form": "interstitial", "r²SCAN": {"nearest_site_of_the_clean_cell_A": 1.04, "guest_to_neighbours_A": {"Si": [1.67], "W": [2.15, 2.15]}, "guest_Voronoi_volume_A3": 10.2, "largest_move_of_the_host_A": 0.64, "guest_Bader_charge_e": -0.98}}, {"form": "interstitial", "r²SCAN": {"nearest_site_of_the_clean_cell_A": 1.01, "guest_to_neighbours_A": {"Si": [1.58], "W": [1.99]}, "guest_Voronoi_volume_A3": 10.5, "largest_move_of_the_host_A": 0.59, "guest_Bader_charge_e": -0.99, "above_the_lowest_eV": 0.03}}], "at_the_boundary": [{"form": "near a site of Si, whose atom it has pushed into a hole, 0.8 Å from the plane", "such_places_per_nm2": 9.75, "r²SCAN": {"site_without_the_guest": {"neighbours": "4 Si at a mean 2.47 Å and 4 W at a mean 2.62 Å", "Voronoi_volume_A3": 14.0}, "guest_to_the_pushed_atom_A": 2.91, "guest_off_that_site_A": 0.82, "guest_to_neighbours_A": {"Si": [1.75], "W": [2.12]}, "guest_Voronoi_volume_A3": 14.1, "largest_move_of_the_host_but_for_the_pushed_atom_A": 0.37, "guest_Bader_charge_e": -0.92, "segregation_energy_eV": -3.25}}, {"form": "interstitial, on the plane", "such_places_per_nm2": 4.88, "r²SCAN": {"nearest_site_of_the_clean_cell_A": 2.22, "guest_to_neighbours_A": {"W": [2.25, 2.25, 2.77, 2.77], "Si": [2.49, 2.49, 2.65, 2.65, 2.83, 2.83, 2.83, 2.83]}, "guest_Voronoi_volume_A3": 12.6, "largest_move_of_the_host_A": 0.15, "guest_Bader_charge_e": -0.82, "segregation_energy_eV": -3.24}}, {"form": "interstitial, 0.8 Å from the plane", "such_places_per_nm2": 9.75, "r²SCAN": {"nearest_site_of_the_clean_cell_A": 0.87, "guest_to_neighbours_A": {"Si": [1.75], "W": [2.11]}, "guest_Voronoi_volume_A3": 13.6, "largest_move_of_the_host_A": 1.14, "guest_Bader_charge_e": -0.92, "segregation_energy_eV": -2.33}}, {"form": "interstitial, on the plane", "such_places_per_nm2": 9.75, "r²SCAN": {"nearest_site_of_the_clean_cell_A": 1.43, "guest_to_neighbours_A": {"Si": [1.82, 1.82], "W": [2.08]}, "guest_Voronoi_volume_A3": 12.9, "largest_move_of_the_host_A": 0.5, "guest_Bader_charge_e": -1.0, "segregation_energy_eV": -1.96}}, {"form": "interstitial, 1.2 Å from the plane", "such_places_per_nm2": 9.75, "r²SCAN": {"nearest_site_of_the_clean_cell_A": 1.23, "guest_to_neighbours_A": {"Si": [1.65], "W": [2.04]}, "guest_Voronoi_volume_A3": 11.3, "largest_move_of_the_host_A": 0.45, "segregation_energy_eV": -1.95}}], "lowest_form": {"segregation_energy_eV": {"r²SCAN": -3.25, "PBEsol": -3.32, "RPBE": -3.19}, "agreement": "The methods agree on the sign. In r²SCAN, PBEsol and RPBE the boundary binds the guest. They span 0.13 eV, or 4% of the largest."}, "cohesion": {"method": "The cell is parted at the weakest cut that was found for the clean boundary (others may be as weak) by 13 Å of vacuum, with a dipole correction, and relaxed. The change in the work of separation is the guest's energy on the faces less that in its lowest form at the boundary (Rice and Wang's measure), so a positive one strengthens it and a negative one embrittles it. This is ideal brittle parting, with no plasticity, and it matters only as far as the guest gathers there. r²SCAN relaxed 5 of the potential's forms on the faces.", "lab_check": "Too few measurements could be compared to pass or fail our changes to cohesion in conducting compounds. r²SCAN had the right sign for 0 of 2 guests that mechanical tests find to strengthen NiAl's boundaries, or for 2 of 2 with the guest left where the cut finds it. No other compound was checked.", "doubts": ["Some of these results are doubtful; see the notes after them."], "with_the_guest_in_its_lowest_form_on_or_just_under_either_face": {"form": "added, 1.0 Å beyond the outermost plane of a face that ends in Si, with an atom of Si pushed out of its site", "r²SCAN": {"site_without_the_guest": {"neighbours": "1 Si at a mean 2.33 Å and 3 W at a mean 2.60 Å"}, "guest_to_the_pushed_atom_A": 4.09, "guest_off_that_site_A": 2.04, "guest_to_neighbours_A": {"W": [1.88]}, "largest_move_of_the_host_but_for_the_pushed_atom_A": 0.41, "guest_Bader_charge_e": -0.67, "change_in_work_function_eV": 0.1, "segregation_energy_eV": -6.7}, "change_in_work_of_separation_eV_per_guest": {"r²SCAN": -3.45, "PBEsol": -3.5, "RPBE": -3.59}, "at_this_coverage": {"r²SCAN": {"J_m2": -0.67, "percent_of_the_clean_work": -19.6}}, "agreement": "The methods agree on the sign. In r²SCAN, PBEsol and RPBE it lowers the work of separation of the boundary. They span 0.14 eV, or 4% of the largest."}, "with_the_guest_left_where_that_cut_finds_it": {"form": "added, 1.2 Å beyond the outermost plane of a face that ends in Si", "r²SCAN": {"guest_to_neighbours_A": {"Si": [1.63]}, "largest_move_of_the_host_A": 0.12, "guest_Bader_charge_e": -0.9, "change_in_work_function_eV": 0.3, "segregation_energy_eV": -6.5}, "change_in_work_of_separation_eV_per_guest": {"r²SCAN": -3.24, "PBEsol": -3.15, "RPBE": -3.34}, "at_this_coverage": {"r²SCAN": {"J_m2": -0.63, "percent_of_the_clean_work": -18.5}}, "agreement": "The methods agree on the sign. In r²SCAN, PBEsol and RPBE it lowers the work of this parting, which isn't the easiest. They span 0.19 eV, or 6% of the largest."}, "notes_on_the_results": {"doubts": ["In a form that counts on the faces, the pushed Si atom lies 4.1 Å from the guest. So they're nearly two separate defects, which may gain more by parting further than was allowed."]}}, "structure": {"about": "The lowest form at the boundary, relaxed in r²SCAN, in Å, from the guest outwards. The boundary is normal to z.", "cell": [[9.084, 0.0, 0.0], [4.542, 9.029, 0.0], [0.0, 0.0, 28.266]], "atoms": "F 0.00 0.00 0.00; Si 0.00 -0.61 1.63; W 0.00 1.61 -1.37; Si -2.40 0.51 -0.52; Si 2.40 0.51 -0.52; Si 0.00 -0.75 -2.71; Si 0.00 -2.80 0.80; W -2.38 -1.83 0.91; W 2.38 -1.83 0.91; Si -2.26 0.48 2.18; Si 2.26 0.48 2.18; W 0.00 -3.06 -1.48; W 0.00 1.53 3.05; Si -2.23 -1.80 -1.88; Si 2.23 -1.80 -1.89; W -2.27 2.72 0.84; W 2.27 2.72 0.84; Si 0.00 3.75 -0.27; W -2.26 0.42 -3.24; W 2.26 0.42 -3.24; Si -2.24 2.69 -1.94; Si 2.25 2.69 -1.94; Si 0.00 1.55 -3.90; Si 0.00 3.72 1.96; W 0.00 -3.02 3.11; Si 0.00 -0.73 4.34; Si -4.54 -0.77 -0.28; Si -2.27 -1.84 3.63; Si 2.28 -1.84 3.63; Si 0.00 3.80 -2.73; Si -2.33 -4.03 -0.55; Si 2.33 -4.03 -0.55; W 4.54 1.55 -1.40; Si -4.54 -0.77 2.00; Si 0.00 -2.99 -4.03; Si -2.27 2.66 3.62; Si 2.28 2.66 3.62; Si -2.33 -4.05 2.25; Si 2.34 -4.05 2.25; W 0.00 -0.72 -5.26; Si -4.54 -0.73 -2.72; Si -2.27 -1.83 -4.58; Si 2.28 -1.83 -4.58; W -2.26 0.40 4.94; W 2.27 0.40 4.94; W -4.54 -2.96 -1.37; W 4.54 1.53 3.08; W -2.27 -4.08 -3.27; W 2.28 -4.09 -3.27; Si -2.27 2.68 -4.59; Si 2.27 2.68 -4.59; Si 0.00 1.51 5.60; Si 0.00 3.78 4.41; Si 4.54 3.73 -0.29; Si 4.54 3.71 1.96; Si 4.54 1.54 -3.93; W -4.54 -2.99 3.08; Si -2.26 0.40 -5.88; Si 2.27 0.40 -5.88; Si -4.54 -0.73 4.42; Si 0.00 -3.00 5.69; W 0.00 3.80 -5.28; Si 4.54 3.80 -2.72; Si -4.54 -2.98 -3.92; Si 0.00 1.54 -6.58; W -2.27 -4.11 4.96; W 2.27 -4.11 4.96; Si -2.27 -1.85 6.28; Si 2.27 -1.85 6.28; W 0.00 -0.74 6.94; W -4.54 -0.72 -5.26; Si -2.27 2.66 6.28; Si 2.27 2.66 6.28; Si 0.00 -2.98 -6.60; Si 4.54 3.79 4.40; Si 4.54 1.52 5.61; Si -2.27 -4.11 -5.89; Si 2.28 -4.11 -5.89; W -2.27 -1.86 -7.19; W 2.27 -1.85 -7.19; Si -4.54 -2.99 5.62; Si -2.27 0.38 7.57; Si 2.27 0.38 7.57; W 0.00 3.78 6.95; Si 0.00 -0.75 -7.88; W 4.55 3.78 -5.28; W -2.27 2.65 -7.19; W 2.27 2.65 -7.19; Si 4.55 1.53 -6.59; W -4.54 -0.74 6.96; Si 0.00 1.52 8.26; Si -4.54 -2.98 -6.58; Si 0.00 3.77 -7.87; Si 0.00 -2.99 8.28; Si -2.27 0.39 -8.54; Si 2.28 0.39 -8.54; Si -2.27 -4.13 7.58; Si 2.28 -4.13 7.58; Si -4.54 -0.75 -7.87; W 4.54 3.78 6.96; W 0.00 1.51 -9.19; W -2.27 -1.87 8.88; W 2.27 -1.87 8.88; W -2.27 2.64 8.88; W 2.27 2.64 8.88; Si 4.55 1.52 8.27; Si 0.00 -0.76 9.56; W 0.00 -3.00 -9.20; Si -2.27 -4.12 -8.54; Si 2.28 -4.12 -8.54; Si 4.55 3.77 -7.88; Si -4.54 -2.99 8.27; Si -2.27 -1.87 -9.74; Si 2.28 -1.87 -9.74; Si 0.00 3.76 9.56; Si -2.27 2.65 -9.74; Si 2.27 2.65 -9.74; W 4.55 1.51 -9.20; Si -2.27 0.39 10.22; Si 2.27 0.39 10.22; Si 0.01 -0.75 -10.53; Si -4.54 -0.76 9.56; W -4.54 -3.00 -9.20; W 0.00 1.51 10.88; Si 0.01 3.76 -10.53; Si 4.55 3.76 9.56; Si -2.27 -4.13 10.22; Si 2.28 -4.13 10.22; W 0.00 -3.01 10.88; W -2.27 0.38 -11.08; W 2.28 0.38 -11.08; Si -4.54 -0.76 -10.53; Si -2.27 -1.87 11.42; Si 2.28 -1.87 11.42; W 4.55 1.51 10.88; Si -2.27 2.64 11.42; Si 2.28 2.64 11.42; Si 0.01 1.42 -11.95; W -2.27 -4.13 -11.08; W 2.28 -4.13 -11.08; Si 4.55 3.76 -10.53; W -4.54 -3.01 10.88; Si 0.00 -0.76 12.22; Si 0.01 -3.10 -11.95; Si -2.27 -1.82 -12.17; Si 2.28 -1.82 -12.17; Si -2.27 2.69 -12.17; Si 2.28 2.69 -12.17; Si 0.00 3.75 12.22; Si 4.55 1.42 -11.95; W -2.27 0.38 12.77; W 2.28 0.38 12.77; Si -4.54 -0.76 12.22; Si -4.54 -3.10 -11.95; W 0.01 -0.80 -13.29; Si 4.55 3.75 12.22; W -2.27 -4.14 12.77; W 2.28 -4.14 12.77; Si 0.01 1.42 13.64; W 0.01 3.72 -13.29; Si 0.01 -3.10 13.64; W -4.54 -0.80 -13.29; Si -2.27 -1.82 13.86; Si 2.28 -1.82 13.86; Si -2.27 2.69 13.86; Si 2.28 2.69 13.86; Si 4.55 1.42 13.64; W 4.55 3.72 -13.29; Si -4.54 -3.10 13.64"}, "run_times": ["relaxations with the learned potential PET-MAD, which propose the guest's sites, 4 runs (81 to 168 atoms): 241 to 626 s each on 16 vCPUs (AMD EPYC).", "r²SCAN relaxation, 38 runs (81 to 169 atoms): 89 to 1,064 s each on 8 vCPUs (AMD EPYC, Intel Xeon).", "r²SCAN single point, with a search for lower electronic states, in the DFT code, 5 runs (81 to 82 atoms): 285 to 490 s each on 8 vCPUs (AMD EPYC, AMD EPYC 9755, Intel Xeon).", "PBEsol stresses of the perfect crystal, for its lattice, in the DFT code (3 atoms): 22 s on 16 vCPUs (AMD EPYC).", "PBEsol single point, with a search for lower electronic states, in the DFT code, 4 runs (81 to 82 atoms): 159 to 404 s each on 8 vCPUs (AMD EPYC, Intel Xeon).", "RPBE stresses of the perfect crystal, for its lattice, in the DFT code (3 atoms): 25 s on 16 vCPUs (AMD EPYC).", "RPBE single point, with a search for lower electronic states, in the DFT code, 4 runs (81 to 82 atoms): 163 to 254 s each on 8 vCPUs (AMD EPYC, Intel Xeon).", "r²SCAN single point, with a search for lower electronic states, in the DFT code, in which at least one calculation stopped for want of memory, 2 runs (168 atoms): 805 to 1,201 s each on 16 vCPUs (AMD EPYC).", "r²SCAN single point, with a search for lower electronic states, in the DFT code, 8 runs (168 to 169 atoms): 47 to 91 s each on one H200.", "PBEsol single point, with a search for lower electronic states, in the DFT code, 4 runs (168 to 169 atoms): 30 to 35 s each on one H200.", "RPBE single point, with a search for lower electronic states, in the DFT code, 4 runs (168 to 169 atoms): 28 to 44 s each on one H200.", "r²SCAN relaxation, 5 runs (168 to 169 atoms): 17 to 25 s each on one H200.", "r²SCAN relaxation (168 atoms): 521 s on 16 vCPUs (Intel Xeon).", "r²SCAN relaxation, 5 runs (168 to 433 atoms): 21 to 29 s each on one H100.", "r²SCAN single point, with a search for lower electronic states, in the DFT code, 4 runs (169 to 433 atoms): 64 to 119 s each on one H100.", "PBEsol single point, with a search for lower electronic states, in the DFT code, 4 runs (169 to 433 atoms): 27 to 48 s each on one H100.", "RPBE single point, with a search for lower electronic states, in the DFT code, 4 runs (169 to 433 atoms): 29 to 48 s each on one H100."]}